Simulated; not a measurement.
{"formula": "La2NiBi", "space_group": "Pnma", "property": "magnetic ground state among collinear orders", "method": {"name": "r²SCAN+rVV10", "program": "dft", "known_error": "On metals with no moment on V to Ni or in an f shell in our tests, it told rightly whether a magnet has a net moment or is an antiferromagnet in 4 of 7, gave moments to 7 of 18 that have no magnetic order, and made weak magnets' moments several times too large. Its competing phases and elements may have used one too. Put on one zero, their energies agreed within 0.13 meV per atom in nine of ten, but about one magnetic run in fifty ended in another state."}, "notes": ["The moments are spins alone, and a site's is that within a sphere whose radius is about 0.4 of its atom's shortest bond.", "A label such as La2 counts that element's sites, in the structure's order.", "The values leave out spin–orbit coupling."], "caution": "Some of these results are doubtful; see the notes after them.", "structure": {"cell": {"a": 8.366, "b": 4.616, "c": 11.891}, "sites": [["La", "4c", 0.0392, 0.25, 0.1973], ["La", "4c", 0.2757, 0.25, 0.9494], ["Ni", "4c", 0.4445, 0.25, 0.5168], ["Bi", "4c", 0.1674, 0.25, 0.6565]], "relaxed_in": "r²SCAN+rVV10", "starting_structure": "a calculated one from the Open Quantum Materials Database"}, "values": {"magnetic_order": "antiferromagnetic", "kind_of_order_is_decided_in_this_method": true, "net_moment_μB_per_formula_unit": 0.0, "site_moments_μB": {"La2": [0.07, -0.07]}, "list_of_orders": [{"order": "the ground state's order", "energy_meV_per_magnetic_atom": -18.2}, {"order": "parallel spins", "energy_meV_per_magnetic_atom": 0}, {"order": "no moments", "energy_meV_per_magnetic_atom": 38}]}, "ground_state": {"method": "r²SCAN+rVV10", "program": "dft", "energy_above_hull_meV_per_atom": 0}, "notes_on_the_results": {"notes": ["By their coarse meshes of k-points, the list's energies can be several meV off.", "Spins are opposed in all of the La2–La2 pairs at 4.57 Å and in none at 4.62 Å. The spins form alternating (100) layers, 4.2 Å apart. Only some starts reach its moments, and DFT often gives such a metal moments that the real one lacks, so this one's may not be real.", "This is the lowest state found from seven collinear starts. The list's distances and energies, per magnetic atom, are from rougher runs with fewer k-points, on the structure relaxed from parallel spins. With the two compared states relaxed and with the full k-points, this state lies 19.7 meV per magnetic atom below parallel spins. The list leaves out further states, from −11.8 up. The atoms that count as magnetic here are half of the La."]}}